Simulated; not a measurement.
{"formula": "YNi3AuB", "space_group": "P6/mmm", "property": "electric field gradients and quadrupole couplings", "method": {"name": "r²SCAN", "program": "our DFT code", "known_error": "These runs use's own PAW data, which differ from the ground state's."}, "notes": ["The gradients are for atoms at rest. Vzz is the tensor's principal value of largest size. A coupling is the size of eQVzz/h, for the isotope's tabulated quadrupole moment Q (Stone, IAEA, INDC(NDS)-0833, 2021). A site's number counts its element's sites in the structure's order.", "Spin–orbit coupling is left out, which can move the gradients at and beside Au. In our tests it moved some heavy elements' by next to nothing, and Bi's in Bi₂Se₃ by over half."], "caution": "Some of these results are doubtful; see the notes after them.", "structure": {"cell": {"a": 5.115, "c": 7.138}, "sites": [["Y", "1a", 0, 0, 0], ["Y", "1b", 0, 0, 0.5], ["Ni", "6i", 0.5, 0, 0.3103], ["Au", "2c", "1/3", "2/3", 0], ["B", "2d", "1/3", "2/3", 0.5]], "relaxed_in": "r²SCAN", "starting_structure": "a calculated one, made by putting other elements into a structure from the Materials Project or the Crystallography Open Database and relaxing it with the learned potential PET-OMat"}, "values": {"sites": {"Y1": {"Vzz_1e21_V_per_m2": 9.91, "asymmetry": 0.0}, "Y2": {"Vzz_1e21_V_per_m2": 7.74, "asymmetry": 0.0}, "Ni": {"Vzz_1e21_V_per_m2": 2.12, "asymmetry": 0.94, "isotope": "61Ni", "quadrupole_coupling_size_MHz": 8.32, "highest_NQR_line_MHz": 4.74}, "Au": {"Vzz_1e21_V_per_m2": -20.9, "asymmetry": 0.0, "Vzz_axis": "along c", "isotope": "197Au", "quadrupole_coupling_size_MHz": 277, "highest_NQR_line_MHz": 138}, "B": {"Vzz_1e21_V_per_m2": -0.39, "asymmetry": 0.0, "isotope": "11B", "quadrupole_coupling_size_MHz": 0.38, "highest_NQR_line_MHz": 0.19}}}, "ground_state": {"method": "r²SCAN", "program": "our DFT code", "energy_above_hull_meV_per_atom": 0, "magnetic_order": "none"}, "notes_on_the_results": {"notes": ["By Löwdin's projections in our DFT code, Au's d orbitals hold 9.61 electrons, and dxy + dx²−y² − (dxz + dyz)/2 − dz² is +0.02, with z along the axis of Vzz. These counts move charge from anions to cations, so they compare only between sites with like neighbours, and to about 0.03 electron. A positive imbalance makes Vzz more positive, but uneven p orbitals, which aren't counted, often outweigh it.", "The gradient at Au is less sure than the known error says. Those of linear gold(I) were 11 to 38% too small, and those of square-planar gold(III) up to 1.9 mm/s off, most of all where the measured one is near zero.", "The gradient at Ni is less sure than the known error says. In our repeats of gradients over 0.3 × 10²¹ V/m² that passed our other checks, our DFT code's and VASP's sizes differed by over a quarter at 17 of 48 sites of Ni, against 4% of the sites of most other elements.", "At Y1, Y2, Ni and B, a coarser mesh of k-points may change the gradient by up to a quarter, or by 0.04 × 10²¹ V/m² where it is small.", "Where the asymmetry is near 1, Vzz's sign and axis say little."]}, "run_times": {"this_property": ["Our DFT code, r²SCAN single point with electric field gradients (12 atoms, 1,323 k-points): 68 s on 4 vCPUs (Intel Xeon).", "Our DFT code, r²SCAN single point with electric field gradients on a coarser k-mesh as a check (12 atoms, 700 k-points): 49 s on 4 vCPUs (Intel Xeon).", "Our DFT code, r²SCAN single point (12 atoms, 700 k-points): 23 s on 4 vCPUs (AMD EPYC).", "Together these used 9.3 vCPU-minutes."]}}